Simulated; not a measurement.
{"material": "amorphous SiO₂/largely crystalline HfO₂ with an oxide layer of 50% Ge and 50% Mo", "family": "dipole layers between amorphous silica and largely crystalline hafnia", "design": {"dopant": "Mo", "codopant": "Ge", "share": 50}, "added_cations_1e14_per_cm2": {"Ge": 3.63, "Mo": 3.63}, "method": "Learned potentials made this structure. NEP89 quenched the two films, and PET-MAD relaxed them, and then, with every mass set to 25 u, melted the middle of the stack at 5000 K, held it at 3200 K for 4.5 ps, cooled it to 1400 K in 9 ps and then to 100 K, and relaxed it. r²SCAN at 500 eV (PAW, Γ point, dipole correction) then relaxed it for up to 12 steps, towards 0.12 eV/Å. Atoms tagged 0 stayed where the potentials put them, and those tagged 2 moved as one body. The undoped stacks' and crystalline oxides' values were calculated beforehand in the DFT code, with the same PAW files. A threshold shift is the vacuum step of a blank, which is the same stack with a layer of HfO₂, less this stack's.", "check_against_measurements": "This method missed its check: for six elements, differences between mean shifts were 0.32 V off, where 0.25 was allowed and predicting no change gives 0.44. That supports a large change's direction, and not its size. The other quantities are unchecked. No measured shift was compared for Ge. No measured shift was compared for Mo.", "limits": "There is no silicon channel, gate metal or fixed charge, and the layer was put at the interface by hand. The potentials have no explicit long-range electrostatics. PET-MAD's energies favour large dipoles more than r²SCAN's do, so it probably exaggerates differences between layers. The slab's free faces can set its gap. The melt's height is fixed by an assumed volume for each oxide, which the added thickness mostly repeats.", "note": "This is one small glass. Its step scatters from glass to glass by 0.6 to 1.2 V, depending on the layer, so only the mean of many is a prediction. A state's shares are as the DFT code divides it among the atoms, and another division would give other shares.", "zero_of_the_shifts": "The blank only adds HfO₂ to HfO₂, which should shift nothing, yet its vacuum step lies 0.26 ± 0.05 V from that of the stack with no layer, for an unknown cause. So the zero of these shifts is unsure by about that much, and those from the blank were mostly more negative than the measured ones.", "threshold_shift_of_all_cells_V": {"mean": -0.362, "standard_error": 0.067, "cells": 127, "mean_from_the_stack_with_no_layer": -0.097}, "r2SCAN": {"vacuum_step_hafnia_less_silica_eV": -1.295, "slab_gap_eV": 2.414, "highest_filled_state_shares": {"O": 0.95, "Si": 0.0, "Hf": 0.05, "Ge": 0.0, "Mo": 0.0}, "lowest_empty_state_shares": {"O": 0.38, "Si": 0.0, "Hf": 0.05, "Ge": 0.0, "Mo": 0.57}, "threshold_shift_V": 0.006, "largest_force_left_eV_per_angstrom": 0.081, "dopants": {"Ge": {"effective_coordination_number": 4.17, "oxygen_bond_angstrom": 1.775, "share_of_its_oxygens_on_Si": 0.53, "share_of_its_oxygens_on_Hf": 0.27}, "Mo": {"effective_coordination_number": 4.22, "oxygen_bond_angstrom": 1.802, "share_of_its_oxygens_on_Si": 0.0, "share_of_its_oxygens_on_Hf": 0.68}}, "Si_O_Si_bridges": 43, "oxygens_on_one_Si": 10, "O_O_bonds": 0}, "structure_from_the_learned_potentials": {"cell_angstrom": [10.5, 10.5, 30.0], "elements": "O O O Si O Si Si Si Si O O O Si O O Si O O Si O Si O O Si O Si O Si O Si O O O O O Si O O Si O Si O O O O O O Si O O O O O O O Si O Si Si Si Si O Si O O O O O Si O O O O Hf O Hf Hf O O O O O O O O O Hf Hf O O O Hf O Hf O O O O Hf O Hf O O O Hf O Hf Hf O O O O Hf Hf Hf O Hf Hf O Hf O O O Hf Hf Hf O O O Hf O Hf O O O O O O O O Hf O O O Ge O O O O O O O O Ge O Mo O O O O Ge Mo Mo O O Mo O O Ge O O O", "tags": "1010011110010111110000110000100011111101010100100001000111101011010101002212212212222111212111222221221121112122122111121111221212211121211112221111111111111111111111111111", "positions_angstrom": [[3.025, 5.326, 10.019], [8.64, 5.703, 7.589], [2.164, 9.758, 9.208], [5.654, 4.928, 6.779], [6.681, 10.021, 8.888], [5.335, 0.359, 8.664], [0.712, 4.225, 12.142], [4.175, 7.78, 11.658], [1.636, 4.85, 9.315], [6.353, 4.644, 8.225], [8.553, 8.902, 7.47], [0.99, 2.635, 12.358], [1.719, 0.686, 8.57], [10.198, 0.538, 11.885], [8.334, 6.807, 12.203], [8.786, 0.363, 11.184], [4.606, 0.938, 10.018], [2.053, 0.037, 11.982], [2.967, 1.622, 6.001], [2.766, 3.223, 5.69], [8.082, 9.222, 8.968], [2.188, 3.916, 8.058], [8.267, 7.935, 9.928], [1.081, 1.263, 11.502], [8.873, 7.211, 5.442], [7.969, 4.474, 8.436], [9.904, 9.843, 5.43], [2.728, 4.519, 6.643], [9.923, 4.841, 12.932], [0.227, 0.651, 5.97], [0.451, 7.987, 6.811], [4.494, 1.259, 5.507], [7.505, 4.183, 12.443], [9.022, 10.394, 9.648], [8.247, 4.22, 9.992], [3.399, 8.766, 8.836], [1.343, 1.563, 9.906], [7.502, 5.834, 14.358], [8.563, 2.838, 6.048], [3.733, 3.11, 11.68], [8.208, 5.837, 6.018], [8.121, 1.815, 11.314], [2.876, 1.287, 7.595], [4.631, 6.196, 12.03], [8.455, 3.114, 7.661], [5.592, 3.574, 5.914], [2.604, 7.844, 11.979], [9.53, 8.482, 6.257], [0.432, 0.506, 7.586], [6.58, 5.996, 5.971], [1.726, 0.815, 5.308], [4.41, 9.703, 7.982], [4.114, 5.325, 6.905], [0.811, 6.047, 8.597], [7.326, 1.817, 5.632], [8.811, 8.137, 11.473], [5.103, 1.013, 12.574], [4.845, 1.97, 11.272], [4.915, 10.166, 13.496], [1.43, 6.865, 7.345], [7.511, 3.292, 11.114], [1.761, 5.754, 6.194], [8.368, 5.424, 13.05], [0.641, 4.342, 10.495], [8.563, 4.352, 5.362], [0.018, 3.326, 16.488], [5.712, 1.647, 7.746], [1.226, 8.609, 14.16], [5.797, 2.002, 6.175], [7.924, 0.612, 17.338], [2.737, 7.598, 7.976], [9.898, 2.016, 5.666], [8.279, 3.041, 22.878], [9.753, 10.04, 24.263], [4.53, 3.568, 18.587], [9.755, 3.04, 24.263], [1.916, 8.29, 23.16], [6.949, 8.086, 21.024], [0.549, 4.788, 24.63], [3.029, 6.54, 22.875], [1.62, 3.3, 18.956], [5.75, 6.542, 22.681], [8.608, 1.291, 24.691], [3.356, 4.79, 24.689], [8.277, 6.543, 22.879], [1.665, 1.348, 21.039], [5.451, 2.89, 20.562], [3.016, 4.908, 19.328], [0.548, 8.291, 24.633], [6.931, 4.774, 20.967], [5.749, 10.04, 22.682], [5.629, 10.066, 20.495], [6.856, 2.862, 19.078], [8.278, 4.744, 19.402], [0.502, 3.039, 22.675], [5.797, 1.29, 24.638], [3.031, 3.04, 22.874], [8.608, 8.292, 24.692], [4.503, 3.039, 24.265], [4.509, 1.175, 20.355], [7.166, 1.291, 23.167], [3.355, 1.291, 24.688], [1.731, 4.839, 20.973], [9.676, 8.55, 20.339], [7.168, 4.791, 23.165], [8.249, 9.396, 15.352], [5.548, 6.471, 20.585], [0.482, 6.6, 20.525], [0.5, 10.039, 22.676], [4.359, 4.748, 20.83], [0.5, 6.541, 22.676], [8.609, 4.793, 24.69], [5.68, 6.418, 15.024], [7.164, 8.292, 23.168], [1.918, 4.788, 23.16], [4.418, 6.366, 18.79], [0.304, 2.986, 20.599], [3.583, 8.205, 18.654], [9.398, 3.053, 19.071], [4.5, 10.04, 24.266], [10.431, 0.354, 18.41], [2.796, 8.903, 16.714], [6.944, 1.375, 21.046], [6.434, 9.616, 16.615], [1.917, 1.29, 23.159], [9.753, 6.541, 24.262], [9.413, 6.507, 19.109], [5.797, 4.789, 24.635], [9.679, 1.184, 20.79], [4.5, 6.539, 24.265], [5.752, 3.039, 22.681], [8.295, 1.327, 19.342], [10.002, 0.998, 15.311], [5.16, 9.522, 18.294], [3.355, 8.29, 24.687], [1.923, 6.629, 19.049], [0.548, 1.291, 24.63], [2.61, 4.138, 16.612], [9.752, 4.788, 20.828], [2.138, 9.672, 19.049], [0.659, 10.17, 20.533], [3.028, 10.04, 22.875], [8.277, 10.041, 22.878], [5.796, 8.29, 24.64], [3.477, 4.878, 11.641], [4.274, 8.169, 10.079], [5.998, 2.964, 10.721], [2.048, 5.018, 12.652], [7.497, 4.492, 17.376], [8.149, 8.548, 17.728], [5.098, 8.805, 12.544], [5.171, 4.81, 16.041], [4.424, 8.33, 20.512], [1.462, 10.139, 17.486], [8.112, 9.568, 11.938], [9.348, 10.33, 16.326], [7.006, 6.55, 19.136], [5.842, 10.17, 14.821], [3.435, 10.046, 14.162], [6.052, 7.716, 16.342], [1.342, 8.956, 12.426], [8.161, 8.047, 19.397], [5.908, 3.665, 17.273], [2.098, 1.166, 16.809], [5.958, 2.169, 16.488], [1.52, 2.925, 17.124], [3.86, 7.224, 14.69], [0.275, 9.158, 16.598], [2.819, 8.596, 14.942], [7.493, 9.932, 19.622], [10.429, 8.298, 11.616], [1.523, 8.31, 21.122]]}, "structure_after_r2SCAN": {"cell_angstrom": [10.5, 10.5, 30.0], "elements": "O O O Si O Si Si Si Si O O O Si O O Si O O Si O Si O O Si O Si O Si O Si O O O O O Si O O Si O Si O O O O O O Si O O O O O O O Si O Si Si Si Si O Si O O O O O Si O O O O Hf O Hf Hf O O O O O O O O O Hf Hf O O O Hf O Hf O O O O Hf O Hf O O O Hf O Hf Hf O O O O Hf Hf Hf O Hf Hf O Hf O O O Hf Hf Hf O O O Hf O Hf O O O O O O O O Hf O O O Ge O O O O O O O O Ge O Mo O O O O Ge Mo Mo O O Mo O O Ge O O O", "tags": "1010011110010111110000110000100011111101010100100001000111101011010101002212212212222111212111222221221121112122122111121111221212211121211112221111111111111111111111111111", "positions_angstrom": [[3.064, 5.342, 9.975], [8.64, 5.703, 7.589], [2.205, 9.76, 9.192], [5.654, 4.928, 6.779], [6.681, 10.021, 8.888], [5.338, 0.349, 8.63], [0.86, 4.176, 12.148], [4.325, 7.74, 11.519], [1.661, 4.858, 9.306], [6.353, 4.644, 8.225], [8.553, 8.902, 7.47], [1.131, 2.588, 12.369], [1.719, 0.686, 8.57], [10.291, 0.5, 11.881], [8.524, 6.725, 12.106], [8.872, 0.327, 11.192], [4.61, 0.929, 9.977], [2.156, 0.002, 11.933], [2.967, 1.622, 6.001], [2.766, 3.223, 5.69], [8.082, 9.222, 8.968], [2.188, 3.916, 8.058], [8.29, 7.924, 9.905], [1.169, 1.227, 11.5], [8.873, 7.211, 5.442], [7.969, 4.474, 8.436], [9.904, 9.843, 5.43], [2.728, 4.519, 6.643], [10.08, 4.776, 12.948], [0.227, 0.651, 5.97], [0.451, 7.987, 6.811], [4.494, 1.259, 5.507], [7.639, 4.144, 12.429], [9.044, 10.375, 9.645], [8.307, 4.211, 9.978], [3.435, 8.774, 8.779], [1.363, 1.558, 9.904], [7.732, 5.835, 14.303], [8.563, 2.838, 6.048], [3.842, 3.111, 11.609], [8.208, 5.837, 6.018], [8.225, 1.786, 11.323], [2.876, 1.287, 7.595], [4.78, 6.159, 11.874], [8.455, 3.114, 7.661], [5.592, 3.574, 5.914], [2.755, 7.804, 11.858], [9.53, 8.482, 6.257], [0.432, 0.506, 7.586], [6.58, 5.996, 5.971], [1.726, 0.815, 5.308], [4.422, 9.716, 7.904], [4.114, 5.325, 6.905], [0.811, 6.047, 8.597], [7.326, 1.817, 5.632], [8.934, 8.094, 11.412], [5.239, 0.99, 12.481], [4.93, 1.955, 11.205], [5.121, 10.106, 13.342], [1.43, 6.865, 7.345], [7.611, 3.255, 11.097], [1.761, 5.754, 6.194], [8.548, 5.373, 12.994], [0.724, 4.313, 10.512], [8.563, 4.352, 5.362], [0.494, 3.182, 16.15], [5.712, 1.647, 7.746], [1.432, 8.513, 14.044], [5.797, 2.002, 6.175], [8.472, 0.531, 17.008], [2.737, 7.598, 7.976], [9.898, 2.016, 5.666], [8.934, 3.01, 22.576], [10.408, 10.01, 23.96], [5.124, 3.498, 18.342], [10.409, 3.01, 23.96], [2.57, 8.259, 22.857], [7.603, 8.044, 20.713], [1.204, 4.758, 24.328], [3.683, 6.509, 22.572], [2.229, 3.375, 18.506], [6.404, 6.511, 22.379], [9.262, 1.261, 24.389], [4.011, 4.76, 24.387], [8.932, 6.513, 22.576], [2.294, 1.342, 20.717], [6.098, 2.86, 20.27], [3.65, 4.864, 19.084], [1.203, 8.26, 24.331], [7.582, 4.728, 20.644], [6.403, 10.01, 22.379], [6.245, 10.066, 20.205], [7.459, 2.77, 18.733], [8.932, 4.739, 19.084], [1.157, 3.009, 22.372], [6.452, 1.259, 24.336], [3.686, 3.01, 22.572], [9.263, 8.262, 24.389], [5.157, 3.008, 23.962], [5.122, 1.162, 20.136], [7.821, 1.261, 22.864], [4.01, 1.26, 24.386], [2.368, 4.77, 20.682], [10.3, 8.491, 20.015], [7.822, 4.761, 22.862], [8.597, 9.274, 14.992], [6.173, 6.434, 20.295], [1.087, 6.603, 20.211], [1.154, 10.008, 22.373], [5.006, 4.723, 20.577], [1.155, 6.51, 22.374], [9.264, 4.762, 24.388], [5.908, 6.384, 14.9], [7.819, 8.261, 22.866], [2.573, 4.758, 22.857], [5.014, 6.346, 18.543], [0.967, 2.97, 20.272], [4.146, 8.177, 18.418], [10.02, 3.027, 18.776], [5.154, 10.009, 23.963], [10.983, 0.322, 18.275], [3.174, 8.787, 16.522], [7.585, 1.344, 20.734], [6.85, 9.591, 16.35], [2.571, 1.26, 22.856], [10.408, 6.51, 23.96], [10.022, 6.494, 18.769], [6.452, 4.759, 24.333], [10.289, 1.203, 20.546], [5.155, 6.508, 23.963], [6.407, 3.009, 22.378], [8.966, 1.28, 19.034], [10.493, 0.77, 14.954], [5.688, 9.596, 18.068], [4.01, 8.26, 24.385], [2.532, 6.585, 18.764], [1.203, 1.261, 24.328], [3.106, 3.758, 15.808], [10.398, 4.779, 20.505], [2.695, 9.643, 18.801], [1.255, 10.16, 20.268], [3.682, 10.01, 22.573], [8.932, 10.011, 22.576], [6.451, 8.26, 24.338], [3.58, 4.87, 11.565], [4.386, 8.163, 9.954], [6.111, 2.917, 10.67], [2.192, 4.986, 12.628], [8.08, 4.455, 17.078], [8.59, 8.479, 17.398], [5.28, 8.758, 12.375], [5.577, 4.8, 15.978], [5.067, 8.308, 20.235], [1.89, 10.047, 17.28], [8.241, 9.507, 11.94], [9.76, 10.142, 15.961], [7.613, 6.518, 18.826], [6.13, 10.119, 14.601], [3.665, 9.943, 14.031], [6.255, 7.734, 16.182], [1.483, 8.899, 12.316], [8.746, 8.024, 19.085], [6.514, 3.601, 17.019], [2.516, 1.006, 16.506], [6.57, 2.173, 16.116], [2.037, 2.805, 16.7], [4.064, 7.087, 14.497], [0.652, 9.035, 16.486], [3.058, 8.473, 14.766], [8.133, 9.892, 19.337], [10.56, 8.271, 11.502], [2.16, 8.271, 20.824]]}, "run_times": ["melt and quench of 2 cells with the learned potential PET-MAD, 64 runs (172 atoms): 2,213 to 8,244 s each on 4 vCPUs (AMD EPYC, Intel Xeon).", "r²SCAN relaxation, 128 runs (172 atoms): 115 to 1,035 s each on 16 vCPUs (AMD EPYC, Intel Xeon).", "HSE06 single point, 4 runs (172 atoms): 483 to 725 s each on 16 vCPUs (AMD EPYC, Intel Xeon)."]}